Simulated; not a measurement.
{"formula": "YAgSe2", "space_group": "P2_12_12_1", "property": "point defect", "of": {"defect": "Se vacancy", "site": ["Se", "4a", 0.2305, 0.5905, 0.7262]}, "method": {"name": "HSE06 supercell at one k-point, with the atoms held where r²SCAN left them after a search in PBEsol, and corrected for its size", "program": "VASP 6.6.1, with our DFT code for the band gap and the permittivities, and pydefect 0.10.1 for the correction", "known_error": "Seven anion vacancies' levels were 0.5 eV from measured ones on average."}, "notes": ["Only the nearest neighbours are listed, so longer bonds may be left out.", "The remaining notes are on the crystal's structure and ground state.", "A real form can lie above another if it is made at high pressure or temperature. DFT can also misrank two forms, as r²SCAN puts rutile above anatase, and hcp Co above bcc.", "r²SCAN puts Cu's and Ag's filled d levels too high, so such a compound's gap is typically 0.6 to 1.1 eV too narrow, and can close."], "caution": "Some of these results are doubtful; see the notes after them.", "values": {"host_band_gap_eV": 2.06, "stable_charges": [2, 0], "further_charges_may_be_stable": true, "transition_levels": [{"charges": "+2/0", "above_valence_band_eV": 0.86, "below_conduction_band_eV": 1.2}]}, "structure": {"cell": {"a": 4.243, "b": 6.821, "c": 13.787}, "sites": [["Ag", "4a", 0.005, 0.2051, 0.3743], ["Y", "4a", 0.2302, 0.7055, 0.3725], ["Se", "4a", 0.2305, 0.5905, 0.7262], ["Se", "4a", 0.2349, 0.991, 0.5258]], "relaxed_in": "r²SCAN", "starting_structure": "a calculated one from the Materials Project"}, "ground_state": {"method": "r²SCAN", "program": "our DFT code", "energy_above_hull_meV_per_atom": 10, "magnetic_order": "none"}, "notes_on_the_results": {"notes": ["Charges from +2 to 0 were calculated, in a supercell of 64 atoms whose images lie 10.9 Å apart. There, at one mean-value k-point, away from Γ, VASP relaxed seven defect structures with PBEsol, and then, with r²SCAN, the best at each charge that the defect held. A relaxation stops, often at its first step in the second functional, once it is predicted to gain under 4 meV more in the first or 8 meV in the second, and that gain is counted. One that runs out of steps may have up to 50 meV left. The size correction (after Kumagai and Oba) uses a static permittivity of 14.6 to 17.3 by axis. Of two sites it is on the one that is lowest at a charge of +2, by 0.17 eV in PBEsol. Its other charges were started only there, and on another site its levels may differ.", "VASP then ran HSE06 on two of the defect's structures and on the perfect cell, with the atoms held. Those are the states that were stable in r²SCAN or might become so, and the hybrid hasn't tested any other charge. The valence-band top is the perfect cell's highest level, moved by r²SCAN's step from its k-point to the true top, and the gap of 2.1 eV is HSE06's by our DFT code.", "As the Fermi level rises through the gap, the defect's charge seems to go from +2 to 0. (+2/0) lies 0.86 eV above the valence-band top and 1.20 eV below the conduction-band bottom. It takes more than one electron at once, and there the charge +1 lies at most 0.86 eV higher (which is what a free hole adds to the charge of 0), so the size of any negative U isn't known. No negative state was found to be stable in the gap.", "Counting from the valence-band top, the study from r²SCAN's energies, in the same gap, has (+2/0) at 0.70 eV.", "At a charge of +2, one Ag atom nearby moves 1.5 Å away from the site, and then has 4 Se at 2.68 to 2.71 Å and 2 Ag at 2.96 to 3.14 Å, while one other Ag atom moves 1.0 Å away from the site. At a charge of 0, one Ag atom nearby moves 1.6 Å towards the site, and then has 2 Ag at 2.72 to 3.28 Å, 2 Se at 2.98 to 3.09 Å and 3 Y at 3.15 to 3.38 Å, while one other Ag atom moves 1.4 Å towards the site.", "No run was made at a negative charge, since the search stops where PBEsol shows no level of the defect's own for more electrons, so such a state isn't ruled out.", "The study in r²SCAN has these doubts, which the hybrid hasn't tested. A separate search, for the crystal's doping limits, found this defect lower, with a formation energy at the valence-band top of 6.33 eV at a charge of −2, though perhaps on another site. So a stable charge or a level may be missing or wrong here.", "The remaining notes are on the crystal's structure and ground state.", "The crystal lies 10 meV per atom above another structure of this formula, one built by analogy with a form of YAgTe₂, in space group P-42_1m."]}, "run_times": {"this_property": ["Our DFT code, r²SCAN single point (16 atoms, 24 k-points): 18 s on 4 vCPUs (AMD EPYC).", "Our DFT code, HSE06 single point with band energies (16 atoms, 24 k-points, bands at 2 k-points): 3.4 min on 16 vCPUs (AMD EPYC).", "Our DFT code, r²SCAN single point with band energies (16 atoms, 64 k-points, bands at 4 k-points): 32 s on 4 vCPUs (AMD EPYC).", "Our DFT code, r²SCAN DFPT Γ-point phonons, permittivity and Born charges with their ground state (16 atoms, 48 k-points, further k-points of its own for the field's response): 3.0 min on 16 vCPUs (AMD EPYC).", "pydefect, finite-size charge corrections, 7 runs: 2 to 3 s each on 4 vCPUs (AMD EPYC), summing to 17 s.", "Its runs, timed or not, include those on the perfect crystal, and the semilocal search for the defect's structures."]}}